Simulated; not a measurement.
{"formula": "BaAgAuSe2", "space_group": "Cmme", "property": "spin–orbit splittings at the band edges", "method": {"name": "r²SCAN with spin–orbit coupling", "program": "dft", "known_error": "In our tests on 11 semiconductors with no atom heavier than tellurium, r²SCAN's split-off energies were typically 5% under the measured ones (in Carrier and Wei, arXiv:cond-mat/0403409), while its gaps are usually too narrow, and its spin splittings have had only one test against measurement (Sakano et al., arXiv:1205.3005)."}, "notes": ["The bands, and so the gap, were made self-consistent with spin–orbit coupling, with no atom moved.", "The crystal has an inversion, which with time reversal keeps every level twofold, so no band's spins are split.", "Coordinates of k are in the reciprocal axes of the conventional cell.", "The remaining notes are on the crystal's structure and ground state.", "r²SCAN+rVV10 puts Cu's and Ag's filled d levels too high, so such a compound's gap is typically 0.6 to 1.1 eV too narrow, and can close."], "values": {"r²SCAN_gap_without_the_coupling_eV": 0.94, "r²SCAN_gap_with_the_coupling_eV": 0.88, "valence_top_at": "zone-boundary point k = (0, 0, 0.5)", "conduction_bottom_at": "near k = (0.58, 0, 0.42)", "valence_spin_splitting_meV": 0, "valence_spin_splitting_coefficient_α_eV_Å": 0, "conduction_spin_splitting_meV": 0, "conduction_spin_splitting_coefficient_α_eV_Å": 0}, "structure": {"cell": {"a": 6.044, "b": 14.517, "c": 5.725}, "sites": [["Ag", "4a", 0.25, 0, 0], ["Ba", "4g", 0, 0.25, 0.2568], ["Au", "4d", 0, 0, 0.5], ["Se", "8m", 0, 0.134, 0.7598]], "relaxed_in": "r²SCAN+rVV10", "starting_structure": "a calculated one from the Alexandria database"}, "ground_state": {"method": "r²SCAN+rVV10", "program": "dft", "energy_above_hull_meV_per_atom": 20, "magnetic_order": "none"}, "notes_on_the_results": {"notes": ["Without the coupling, neither edge is a threefold level that lies clear of the other bands, so no split-off energy is given."]}, "run_times": {"this_property": ["r²SCAN single point, 2 runs (10 atoms): 10 s (36 k-points) and 19 s (160 k-points) on 4 vCPUs (AMD EPYC).", "r²SCAN single point with band energies (10 atoms, 90 k-points, bands at 106 k-points): 21 s on 16 vCPUs (AMD EPYC).", "r²SCAN single point with band energies, 2 runs (10 atoms, 90 k-points): 17 s (bands at 17 k-points) and 21 s (bands at 30 k-points) on 4 vCPUs (AMD EPYC).", "r²SCAN+SOC single point with band energies (10 atoms, 75 k-points, with a search for the band edges over many further k-points): 26 s on 16 vCPUs (AMD EPYC).", "Together these used 17 vCPU-minutes."]}}